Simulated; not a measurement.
{"formula": "Na6O(SO4)2", "space_group": "Fm-3m", "property": "band gap under pressure", "method": {"name": "r²SCAN, from cells of slightly less and more volume with the shape and atoms relaxed, at 0 K", "program": "dft", "known_error": "In our tests of r²SCAN on nine mostly stiff crystals without moments, the gap's dE/d ln V was on average 1.0 eV from the measured one and its dE/dP 7 meV per GPa, though a soft crystal's error per GPa can be many times that."}, "notes": ["The remaining notes are on the crystal's structure and ground state.", "The gap in r²SCAN is typically 20 to 30% too narrow, by our tests."], "values": {"gap_slope_with_pressure_meV_per_GPa": 80.9, "gap_slope_with_log_volume_eV": -3.94, "least_direct_gap_slope_with_log_volume_eV": -3.96, "hydrostatic_bulk_modulus_GPa": 48.7}, "structure": {"cell": {"a": 9.627}, "sites": [["Na", "24e", 0.2367, 0, 0], ["S", "8c", 0.25, 0.25, 0.25], ["O", "4a", 0, 0, 0], ["O", "32f", 0.3389, 0.3389, 0.3389]], "relaxed_in": "r²SCAN", "starting_structure": "a calculated one from the Materials Project"}, "ground_state": {"method": "r²SCAN", "program": "dft", "energy_above_hull_meV_per_atom": 0, "band_gap_eV": 3.66, "magnetic_order": "none"}, "notes_on_the_results": {"notes": ["With 2% less and more volume (steps of 0.02 in ln V), and the shape and atoms relaxed, the pressure changes by +1.03 and −0.92 GPa, which is a bulk modulus of 48.7 GPa.", "The r²SCAN gap changes by +81 meV when squeezed and by −77 meV when stretched, so dE/d ln V is −3.94 eV and dE/dP is 80.9 meV per GPa.", "The least direct gap changes by +81 meV when squeezed and by −77 meV when stretched, so its dE/d ln V is −3.96 eV and its dE/dP is 81.2 meV per GPa."]}, "run_times": {"this_property": ["r²SCAN relaxation in a fixed cell, 3 runs (17 atoms, 6×6×6 k-mesh): from 10 s to 11 s (both of those: 4 steps) on 16 vCPUs (AMD EPYC), summing to 32 s.", "r²SCAN single point with band energies, 3 runs (17 atoms, 4×4×4 k-mesh, bands at 22 k-points): 9 s each on 4 vCPUs (AMD EPYC), summing to 27 s.", "Together these used 10 vCPU-minutes."]}}